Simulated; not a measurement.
{"series": "A free film of ZrO2 with faces that come from the fluorite cube's {111}, 5 layers of cations thick, at its crystal's own lattice, with 1 × (3 O replaced by 2 N) on each face of the cell", "what_changes": "the phase and its face", "about": "These values are gathered from the members' own records, and the series may have further members that aren't given here. A pair of members is compared in the methods that have both. The methods disagree on it if two put it in opposite orders, each by more than any stated margin, and it's otherwise too close to tell if one is within that margin. Signs are counted likewise. A percentage is null where the mean size is within the margin. Agreement between methods doesn't show that they're right.", "quantities": [{"quantity": "the mean surface energy of its two faces, against free NH3 and H2O at 0 K, in J/m²", "methods_and_checks": ["Single points, in VASP unless another code is named, on r²SCAN+rVV10 structures that the learned potential PET-MAD searched, at 0 K with static nuclei. One-shot HSE06 is HSE06's energy and levels on r²SCAN+rVV10's orbitals, without self-consistency. It hasn't been checked against measurements. A search with twice the effort, from another seed, found a lower form, by over 0.02 J/m², in 3 of 34 films with an ending or moved ions that keep their phase. The largest gain was 0.09 J/m², or 8% of their mean surface energy. The records give the forms so found, but a film with no such start may have missed as much."], "members": [{"member": "monoclinic (P2₁/c), (-111)", "r²SCAN+rVV10": 3.325, "r²SCAN": 3.071, "PBEsol": 2.818, "LDA": 3.187, "one-shot HSE06": 2.826}, {"member": "monoclinic (P2₁/c), (111)", "r²SCAN+rVV10": 3.248, "r²SCAN": 2.991, "PBEsol": 2.779, "LDA": 3.171, "one-shot HSE06": 2.761}, {"member": "polar orthorhombic (Pca2₁), (111)", "note": "Its faces have over 11 μC/cm² of uncancelled charge."}, {"member": "tetragonal (P4₂/nmc), (101)", "note": "A film that we count as having left this phase is 0.01 J/m² lower in r²SCAN+rVV10.", "r²SCAN+rVV10": 3.213, "r²SCAN": 2.929, "PBEsol": 2.725, "LDA": 3.147, "one-shot HSE06": 2.684}], "agreement": {"margin": 0.02, "all methods": {"on_each_member's_sign": {"agree": 3, "disagree": 0}, "on_each_pair's_order": {"agree": 2, "disagree": 0, "too_close_to_tell": 1}}, "r²SCAN against r²SCAN+rVV10": {"on_each_member's_sign": {"agree": 3, "disagree": 0}, "on_each_pair's_order": {"agree": 3, "disagree": 0}, "mean_difference": -0.265, "mean_absolute_difference_as_percent_of_the_mean_size": 8.1, "mean_absolute_difference_in_changes_between_members_as_percent_of_their_mean_size": 26.8}, "PBEsol against r²SCAN+rVV10": {"on_each_member's_sign": {"agree": 3, "disagree": 0}, "on_each_pair's_order": {"agree": 3, "disagree": 0}, "mean_difference": -0.488, "mean_absolute_difference_as_percent_of_the_mean_size": 15.0, "mean_absolute_difference_in_changes_between_members_as_percent_of_their_mean_size": 33.9}, "LDA against r²SCAN+rVV10": {"on_each_member's_sign": {"agree": 3, "disagree": 0}, "on_each_pair's_order": {"agree": 2, "disagree": 0, "too_close_to_tell": 1}, "mean_difference": -0.0937, "mean_absolute_difference_as_percent_of_the_mean_size": 2.9, "mean_absolute_difference_in_changes_between_members_as_percent_of_their_mean_size": 64.3}, "one-shot HSE06 against r²SCAN+rVV10": {"on_each_member's_sign": {"agree": 3, "disagree": 0}, "on_each_pair's_order": {"agree": 3, "disagree": 0}, "mean_difference": -0.505, "mean_absolute_difference_as_percent_of_the_mean_size": 15.5, "mean_absolute_difference_in_changes_between_members_as_percent_of_their_mean_size": 37.5}}}, {"quantity": "the film's energy over the compound's usual crystal, against free NH3 and H2O at 0 K, in meV per cation", "methods_and_checks": ["Single points, in VASP unless another code is named, on r²SCAN+rVV10 structures that the learned potential PET-MAD searched, at 0 K with static nuclei. One-shot HSE06 is HSE06's energy and levels on r²SCAN+rVV10's orbitals, without self-consistency. It hasn't been checked against measurements. A search with twice the effort, from another seed, found a lower form, by over 0.02 J/m², in 3 of 34 films with an ending or moved ions that keep their phase. The largest gain was 0.09 J/m², or 8% of their mean surface energy. The records give the forms so found, but a film with no such start may have missed as much."], "members": [{"member": "monoclinic (P2₁/c), (-111)", "r²SCAN+rVV10": 921.0, "r²SCAN": 850.8, "PBEsol": 780.7, "LDA": 882.9, "one-shot HSE06": 782.9}, {"member": "monoclinic (P2₁/c), (111)", "r²SCAN+rVV10": 1001.9, "r²SCAN": 922.3, "PBEsol": 857.2, "LDA": 977.9, "one-shot HSE06": 851.6}, {"member": "polar orthorhombic (Pca2₁), (111)", "note": "Its faces have over 11 μC/cm² of uncancelled charge.", "r²SCAN+rVV10": 982.7, "r²SCAN": 919.9, "PBEsol": 855.8, "LDA": 952.8, "one-shot HSE06": 860.3}, {"member": "tetragonal (P4₂/nmc), (101)", "note": "A film that we count as having left this phase is 0.01 J/m² lower in r²SCAN+rVV10.", "r²SCAN+rVV10": 972.8, "r²SCAN": 911.2, "PBEsol": 852.0, "LDA": 948.0, "one-shot HSE06": 858.3}], "agreement": {"margin": 3.0, "all methods": {"on_each_member's_sign": {"agree": 4, "disagree": 0}, "on_each_pair's_order": {"agree": 3, "disagree": 2, "too_close_to_tell": 1}}, "r²SCAN against r²SCAN+rVV10": {"on_each_member's_sign": {"agree": 4, "disagree": 0}, "on_each_pair's_order": {"agree": 5, "disagree": 0, "too_close_to_tell": 1}, "mean_difference": -68.6, "mean_absolute_difference_as_percent_of_the_mean_size": 7.1, "mean_absolute_difference_in_changes_between_members_as_percent_of_their_mean_size": 24.3}, "PBEsol against r²SCAN+rVV10": {"on_each_member's_sign": {"agree": 4, "disagree": 0}, "on_each_pair's_order": {"agree": 5, "disagree": 0, "too_close_to_tell": 1}, "mean_difference": -133.0, "mean_absolute_difference_as_percent_of_the_mean_size": 13.7, "mean_absolute_difference_in_changes_between_members_as_percent_of_their_mean_size": 33.7}, "LDA against r²SCAN+rVV10": {"on_each_member's_sign": {"agree": 4, "disagree": 0}, "on_each_pair's_order": {"agree": 6, "disagree": 0}, "mean_difference": -29.2, "mean_absolute_difference_as_percent_of_the_mean_size": 3.0, "mean_absolute_difference_in_changes_between_members_as_percent_of_their_mean_size": 18.8}, "one-shot HSE06 against r²SCAN+rVV10": {"on_each_member's_sign": {"agree": 4, "disagree": 0}, "on_each_pair's_order": {"agree": 3, "disagree": 2, "too_close_to_tell": 1}, "mean_difference": -131.0, "mean_absolute_difference_as_percent_of_the_mean_size": 13.5, "mean_absolute_difference_in_changes_between_members_as_percent_of_their_mean_size": 48.7}}}, {"quantity": "the film's gap, in eV", "methods_and_checks": ["Single points, in VASP unless another code is named, on r²SCAN+rVV10 structures that the learned potential PET-MAD searched, at 0 K with static nuclei. One-shot HSE06 is HSE06's energy and levels on r²SCAN+rVV10's orbitals, without self-consistency. The crystals' ionisation energies in HSE06, one-shot or self-consistent, against 9 from photoemission on oxides and GaN: 7% off on average (our mark is 10%), and 3 are too large in size; the changes between them are 71% off (mark 50%), and 24 of 27 go the right way. This missed our marks. A search with twice the effort, from another seed, found a lower form, by over 0.02 J/m², in 3 of 34 films with an ending or moved ions that keep their phase. The largest gain was 0.09 J/m², or 8% of their mean surface energy. The records give the forms so found, but a film with no such start may have missed as much. One-shot gaps are wider than self-consistent ones by 10% in TiO2, 32% in CeO2, and within 5% of them in our other compounds that had both."], "members": [{"member": "monoclinic (P2₁/c), (-111)", "r²SCAN+rVV10": 3.79, "one-shot HSE06": 4.81}, {"member": "monoclinic (P2₁/c), (111)", "r²SCAN+rVV10": 3.99, "one-shot HSE06": 4.97}, {"member": "polar orthorhombic (Pca2₁), (111)", "note": "Its faces have over 11 μC/cm² of uncancelled charge.", "r²SCAN+rVV10": 2.88, "one-shot HSE06": 3.9}, {"member": "tetragonal (P4₂/nmc), (101)", "note": "A film that we count as having left this phase is 0.01 J/m² lower in r²SCAN+rVV10.", "r²SCAN+rVV10": 3.69, "one-shot HSE06": 4.72}], "agreement": {"margin": 0.05, "one-shot HSE06 against r²SCAN+rVV10": {"on_each_member's_sign": {"agree": 4, "disagree": 0}, "on_each_pair's_order": {"agree": 6, "disagree": 0}, "mean_difference": 1.01, "mean_absolute_difference_as_percent_of_the_mean_size": 28.2, "mean_absolute_difference_in_changes_between_members_as_percent_of_their_mean_size": 4.4}}}, {"quantity": "the crystal's ionisation energy through the film's faces, as their mean, in eV", "methods_and_checks": ["Single points, in VASP unless another code is named, on r²SCAN+rVV10 structures that the learned potential PET-MAD searched, at 0 K with static nuclei. One-shot HSE06 is HSE06's energy and levels on r²SCAN+rVV10's orbitals, without self-consistency. The crystals' ionisation energies in HSE06, one-shot or self-consistent, against 9 from photoemission on oxides and GaN: 7% off on average (our mark is 10%), and 3 are too large in size; the changes between them are 71% off (mark 50%), and 24 of 27 go the right way. This missed our marks. A search with twice the effort, from another seed, found a lower form, by over 0.02 J/m², in 3 of 34 films with an ending or moved ions that keep their phase. The largest gain was 0.09 J/m², or 8% of their mean surface energy. The records give the forms so found, but a film with no such start may have missed as much. One-shot gaps are wider than self-consistent ones by 10% in TiO2, 32% in CeO2, and within 5% of them in our other compounds that had both."], "members": [{"member": "monoclinic (P2₁/c), (-111)", "r²SCAN+rVV10": 6.26, "one-shot HSE06": 6.99}, {"member": "monoclinic (P2₁/c), (111)", "r²SCAN+rVV10": 6.59, "one-shot HSE06": 7.32}, {"member": "polar orthorhombic (Pca2₁), (111)", "note": "Its faces have over 11 μC/cm² of uncancelled charge."}, {"member": "tetragonal (P4₂/nmc), (101)", "note": "A film that we count as having left this phase is 0.01 J/m² lower in r²SCAN+rVV10.", "r²SCAN+rVV10": 7.11, "one-shot HSE06": 7.82}], "agreement": {"margin": 0.05, "one-shot HSE06 against r²SCAN+rVV10": {"on_each_member's_sign": {"agree": 3, "disagree": 0}, "on_each_pair's_order": {"agree": 3, "disagree": 0}, "mean_difference": 0.723, "mean_absolute_difference_as_percent_of_the_mean_size": 10.9, "mean_absolute_difference_in_changes_between_members_as_percent_of_their_mean_size": 2.4}}}, {"quantity": "the energy of the change from the bare film, against free NH3 and H2O at 0 K, in eV for each (3 O replaced by 2 N)", "methods_and_checks": ["Single points, in VASP unless another code is named, on r²SCAN+rVV10 structures that the learned potential PET-MAD searched, at 0 K with static nuclei. One-shot HSE06 is HSE06's energy and levels on r²SCAN+rVV10's orbitals, without self-consistency. It hasn't been checked against measurements. A search with twice the effort, from another seed, found a lower form, by over 0.02 J/m², in 3 of 34 films with an ending or moved ions that keep their phase. The largest gain was 0.09 J/m², or 8% of their mean surface energy. The records give the forms so found, but a film with no such start may have missed as much."], "members": [{"member": "monoclinic (P2₁/c), (-111)", "r²SCAN+rVV10": 5.436, "r²SCAN": 5.35, "PBEsol": 4.81, "LDA": 5.246, "one-shot HSE06": 4.939}, {"member": "monoclinic (P2₁/c), (111)", "r²SCAN+rVV10": 5.195, "r²SCAN": 5.089, "PBEsol": 4.616, "LDA": 5.094, "one-shot HSE06": 4.685}, {"member": "polar orthorhombic (Pca2₁), (111)", "note": "Its faces have over 11 μC/cm² of uncancelled charge.", "r²SCAN+rVV10": 4.942, "r²SCAN": 4.848, "PBEsol": 4.348, "LDA": 4.746, "one-shot HSE06": 4.423}, {"member": "tetragonal (P4₂/nmc), (101)", "note": "A film that we count as having left this phase is 0.01 J/m² lower in r²SCAN+rVV10.", "r²SCAN+rVV10": 4.973, "r²SCAN": 4.798, "PBEsol": 4.353, "LDA": 4.928, "one-shot HSE06": 4.325}], "agreement": {"margin": 0.03, "all methods": {"on_each_member's_sign": {"agree": 4, "disagree": 0}, "on_each_pair's_order": {"agree": 5, "disagree": 1}}, "r²SCAN against r²SCAN+rVV10": {"on_each_member's_sign": {"agree": 4, "disagree": 0}, "on_each_pair's_order": {"agree": 5, "disagree": 1}, "mean_difference": -0.115, "mean_absolute_difference_as_percent_of_the_mean_size": 2.2, "mean_absolute_difference_in_changes_between_members_as_percent_of_their_mean_size": 16.4}, "PBEsol against r²SCAN+rVV10": {"on_each_member's_sign": {"agree": 4, "disagree": 0}, "on_each_pair's_order": {"agree": 5, "disagree": 0, "too_close_to_tell": 1}, "mean_difference": -0.605, "mean_absolute_difference_as_percent_of_the_mean_size": 11.8, "mean_absolute_difference_in_changes_between_members_as_percent_of_their_mean_size": 9.8}, "LDA against r²SCAN+rVV10": {"on_each_member's_sign": {"agree": 4, "disagree": 0}, "on_each_pair's_order": {"agree": 6, "disagree": 0}, "mean_difference": -0.133, "mean_absolute_difference_as_percent_of_the_mean_size": 2.6, "mean_absolute_difference_in_changes_between_members_as_percent_of_their_mean_size": 31.8}, "one-shot HSE06 against r²SCAN+rVV10": {"on_each_member's_sign": {"agree": 4, "disagree": 0}, "on_each_pair's_order": {"agree": 5, "disagree": 1}, "mean_difference": -0.544, "mean_absolute_difference_as_percent_of_the_mean_size": 10.6, "mean_absolute_difference_in_changes_between_members_as_percent_of_their_mean_size": 27.1}}}, {"quantity": "the mean surface stress, in N/m", "methods_and_checks": ["Single points, in VASP unless another code is named, on r²SCAN+rVV10 structures that the learned potential PET-MAD searched, at 0 K with static nuclei. One-shot HSE06 is HSE06's energy and levels on r²SCAN+rVV10's orbitals, without self-consistency. It hasn't been checked against measurements. A search with twice the effort, from another seed, found a lower form, by over 0.02 J/m², in 3 of 34 films with an ending or moved ions that keep their phase. The largest gain was 0.09 J/m², or 8% of their mean surface energy. The records give the forms so found, but a film with no such start may have missed as much."], "members": [{"member": "monoclinic (P2₁/c), (-111)", "r²SCAN+rVV10": 2.69}, {"member": "monoclinic (P2₁/c), (111)", "r²SCAN+rVV10": 3.43}, {"member": "polar orthorhombic (Pca2₁), (111)", "note": "Its faces have over 11 μC/cm² of uncancelled charge."}, {"member": "tetragonal (P4₂/nmc), (101)", "note": "A film that we count as having left this phase is 0.01 J/m² lower in r²SCAN+rVV10.", "r²SCAN+rVV10": 4.1}]}]}